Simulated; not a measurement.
{"formula": "Rb6U2Mo4O21", "space_group": "P-1", "property": "refractive index and optical absorption", "method": {"name": "r²SCAN by independent particles, moved to HSE06's gap, without excitons, local fields, phonons or spin–orbit coupling", "program": "dft", "known_error": "In our tests on 54 crystals with direct gaps over 1.2 eV, it missed the refractive index measured below the gap by 3% on average, while Abbe numbers were about a quarter too high, and absorption near the edge was often only half the measured."}, "notes": ["The onsets share the error of HSE06's gap.", "Coordinates of k are in the reciprocal axes of the conventional cell.", "The remaining notes are on the crystal's structure and ground state.", "Where empty 5f levels set the gap, that in r²SCAN can be far narrower than a hybrid functional's, and we haven't tested it against measurement.", "With spin–orbit coupling a gap in r²SCAN is usually too narrow, so it needn't be nearer the real one than the gap without."], "caution": "Some of these results are doubtful; see the notes after them.", "values": {"refractive_index_at_long_wavelengths": 1.84, "electronic_permittivity": 3.39, "refractive_index_at_589_nm": 1.88, "refractive_index_at_589_nm_by_polarisation": {"at 41° from a": 1.86, "at 18° from c": 1.89, "at 49° from b": 1.89}, "birefringence_at_long_wavelengths": 0.033, "birefringence_at_589_nm": 0.028, "abbe_number": 29, "onset_of_direct_absorption_at_1_per_μm_eV": 4.16, "onset_above_band_gap_eV": 0.02, "onset_of_direct_absorption_at_10_per_μm_eV": 4.16, "direct_absorption_at_589_nm_per_μm": 0, "efficiency_of_an_ideal_solar_cell_0.5_μm_thick_by_direct_absorption_percent": 0.0}, "structure": {"cell": {"a": 10.151, "b": 10.174, "c": 13.246, "alpha": 76.83, "beta": 76.2, "gamma": 65.18}, "sites": [["Rb", "2i", 0.0329, 0.281, 0.4305], ["Rb", "2i", 0.1143, 0.333, 0.7764], ["Rb", "2i", 0.1997, 0.9454, 0.9403], ["Rb", "2i", 0.3023, 0.5475, 0.0638], ["Rb", "2i", 0.4147, 0.1353, 0.2199], ["Rb", "2i", 0.4465, 0.725, 0.4308], ["U", "2i", 0.0875, 0.9435, 0.2685], ["U", "2i", 0.2963, 0.6629, 0.7317], ["Mo", "2i", 0.0506, 0.2883, 0.0927], ["Mo", "2i", 0.2605, 0.5, 0.3765], ["Mo", "2i", 0.309, 0.0442, 0.5954], ["Mo", "2i", 0.4777, 0.2361, 0.8631], ["O", "2i", 0.0144, 0.7529, 0.0029], ["O", "2i", 0.081, 0.8696, 0.157], ["O", "2i", 0.0937, 0.5993, 0.8177], ["O", "2i", 0.1087, 0.9998, 0.3816], ["O", "2i", 0.1135, 0.1207, 0.6314], ["O", "2i", 0.1085, 0.8643, 0.7659], ["O", "2i", 0.1588, 0.3862, 0.0295], ["O", "2i", 0.171, 0.1227, 0.1605], ["O", "2i", 0.1796, 0.6951, 0.3612], ["O", "2i", 0.1896, 0.4322, 0.5007], ["O", "2i", 0.2142, 0.4379, 0.2813], ["O", "2i", 0.247, 0.6503, 0.6121], ["O", "2i", 0.3519, 0.0879, 0.4596], ["O", "2i", 0.354, 0.8482, 0.2214], ["O", "2i", 0.3681, 0.6659, 0.8454], ["O", "2i", 0.3735, 0.85, 0.6343], ["O", "2i", 0.377, 0.1201, 0.667], ["O", "2i", 0.3761, 0.401, 0.7851], ["O", "2i", 0.3824, 0.1198, 0.8988], ["O", "2i", 0.4551, 0.4463, 0.3632], ["O", "2i", 0.4819, 0.7274, 0.0268]], "relaxed_in": "r²SCAN", "starting_structure": "a calculated one from the Materials Project"}, "ground_state": {"method": "r²SCAN", "program": "dft", "energy_above_hull_meV_per_atom": 0, "magnetic_order": "none"}, "notes_on_the_results": {"notes": ["Every transition is moved up by 1.57 eV, which makes the least direct gap 4.16 eV, as in HSE06. The band gap in HSE06 is 4.14 eV, and without phonons nothing is absorbed between the two.", "The transition across r²SCAN's least direct gap, at the zone-boundary point k = (0.5, 0.5, 0.5), is weak: its Kane energy 2|p|²/m is 0.12 eV, as a mean over polarisations. Several states lie at each end, and the Kane energy is summed over those at one end. The first transition at that point whose mean Kane energy is 1 eV or more lies 2.38 eV higher. But absorption is strong just above that gap, so the transition across the least direct gap doesn't describe the edge.", "Some polarisation reaches 1 per μm at 4.16 eV, and at 4.42 eV all of them do, a spread of 0.27 eV. The first polarisation lies at 55° from b and the last at 24° from c, 88° apart.", "Up to 11 eV, the mean ε₂, smoothed by 0.1 eV, has peaks of 1.5 at 5.0 eV, 4.7 at 6.9 eV, 4.4 at 8.7 eV and 4.1 at 10.0 eV.", "With an empty 5f shell, the real absorption can begin far under HSE06's gap. UO₃'s begins about 1 eV under it (Wei et al., Chem. Sci. 16, 6744, 2025), and uranyl salts absorb from 2.5 eV (Skrodzki et al., Sci. Rep. 8, 11629, 2018), though our HSE06 gives UO₂F₂ a gap of 5.0 eV. If p, d or f levels of uranium form a band edge, spin–orbit coupling mixes them, which can brighten a weak or forbidden transition, though not one that parity forbids, and can shrink the spread between polarisations. r²SCAN misplaces the f levels of uranium, so the transitions from or to them are unreliable.", "Spin–orbit coupling, which is left out, narrows the least direct gap by 0.38 eV, and may move the onsets by as much.", "A uranyl group also absorbs light from about 2.5 eV (Skrodzki et al., 2018, Sci. Rep. 8, 11629), by an excitation within the group, which a band gap leaves out.", "The remaining notes are on the crystal's structure and ground state.", "The ground state's band edges weren't searched for again with spin–orbit coupling, so its gap with that may be too wide."]}, "run_times": {"this_property": ["HSE06 single point with band energies (66 atoms, 4 k-points, bands at 8 k-points): 21 min on 32 vCPUs (Intel Xeon).", "r²SCAN single point with independent-particle optics (66 atoms, 18 k-points, 586 bands, k·p interpolation between the k-points): 2.0 min on 16 vCPUs (Intel Xeon).", "r²SCAN single point with independent-particle optics (66 atoms, 18 k-points, 1 k-point for the optics, 201 empty bands): 2.4 min on 16 vCPUs (Intel Xeon).", "Together these used 13 vCPU-hours."]}}